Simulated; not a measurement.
{"formula": "Pr2USe5", "space_group": "Pnma", "property": "Bader charges", "method": {"name": "r²SCAN+rVV10, with Bader's analysis of the density", "program": "our DFT code", "known_error": "In our tests on ten compounds of lanthanides with 4f in the core, our DFT code's charge on the lanthanide was 0.03 to 0.08 e higher than VASP's, and no other element's differed by more."}, "notes": ["Sites are numbered by element in the order of the structure's list, and are given only where an element's atoms differ by 0.05 e or more.", "A Bader charge is not an oxidation state: in a salt it's usually smaller, and in an alloy it also counts how the atoms share the space.", "Our own script averages the atoms' charges, and gives any maximum of the density on a bond between two like atoms of a non-metal or metalloid to those atoms.", "The values leave out spin–orbit coupling.", "The remaining notes are on the crystal's structure and ground state.", "Pr is calculated as trivalent, with its 4f electrons held in the core, so their moment and levels are left out. Its PAW file is pslibrary's, regenerated with an added f projector that was set by agreement with VASP.", "A partly filled 5f shell has several states in r²SCAN, and a calculation can end in one that is up to 0.1 eV per atom above the lowest, with another gap and another ranking of the magnetic orders.", "The ground state's moments on uranium are the spins alone, without the orbital moments that spin–orbit coupling brings. The real moments on uranium, and their order, may be quite different, or they may vanish.", "r²SCAN puts the filled 5f levels of uranium too high and the empty ones too low, so the real gap may be much wider than r²SCAN's.", "r²SCAN+rVV10 can choose the wrong magnetic order, or give one to a crystal that really has none."], "caution": "The crystal's structure or ground state is in some doubt; see the notes after the results.", "values": {"mean_charges_e": {"Pr": 1.88, "U": 1.98, "Se": -1.15}, "charges_of_unlike_sites_e": {"Se1": -1.22, "Se2": -1.19, "Se3": -1.2, "Se4": -1.08}, "mean_basin_volumes_Å3": {"Pr": 20.2, "U": 20.0, "Se": 29.4}}, "structure": {"cell": {"a": 12.394, "b": 8.493, "c": 7.883}, "sites": [["Pr", "8d", 0.1775, 0.0006, 0.0249], ["U", "4c", 0.4895, 0.25, 0.0752], ["Se", "4c", 0.2147, 0.25, 0.3043], ["Se", "4c", 0.3152, 0.25, 0.8304], ["Se", "4c", 0.4993, 0.25, 0.4575], ["Se", "8d", 0.094, 0.0437, 0.6647]], "relaxed_in": "r²SCAN+rVV10", "starting_structure": "a calculated one from the Materials Project"}, "ground_state": {"method": "r²SCAN+rVV10", "program": "our DFT code", "energy_above_hull_meV_per_atom": 0, "magnetic_order_without_4f_moments": "antiferromagnetic", "kind_of_order_is_decided_in_this_method": false}, "notes_on_the_results": {"notes": ["The remaining notes are on the crystal's structure and ground state.", "The magnetic order is undecided, since the lowest states are too close to rank with confidence.", "The gap depends on the order: in r²SCAN+rVV10 and on the same k-points, another state, with a net moment of 2.0 μB per formula unit, has a gap that is 0.09 eV narrower.", "A further run in VASP shows that spin–orbit coupling may open, close or invert a gap in the ground state."]}, "run_times": {"this_property": ["Our DFT code, r²SCAN+rVV10 single point with Bader charges (32 atoms, 75 k-points, spin-polarised): 3.4 min on 16 vCPUs (AMD EPYC)."]}}